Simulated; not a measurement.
{"material": "perovskite BaTiO₃ with 1 Y for Ti and 1 F for O in 8 formula units, in the lowest arrangement found, stress-free", "wanted": "its permittivity, soft modes and gap, as a capacitor's dielectric", "series": ["perovskite ATiO₃ with 1 Y for Ti and 1 F for O in 8 formula units, in the lowest arrangement found, stress-free: A changes", "perovskite BaTiO₃ with 1 M for Ti and 1 F for O in 8 formula units, in the lowest arrangement found, stress-free: M changes", "perovskite BaTiO₃ with 1 Y for Ti in 8 formula units, made neutral, in the lowest arrangement found, stress-free: what makes it neutral changes", "perovskite BaMO₃ with 1 Y for M and 1 F for O in 8 formula units, in the lowest arrangement found, stress-free: M changes"], "method": "Plane-wave PAW DFT in VASP 6.6.1 (a patched build, r10), at 0 K and without spin, in a neutral periodic cell, Ba₈Ti₇YO₂₃F. It has a cutoff of 600 eV, mostly the GW potentials, a correction for Pulay stress, and 8 k-points, moved a quarter of a step off Γ. The learned potential PET-MAD relaxed all 3 distinct arrangements of the added and missing atoms. It then searched for distortions from 40 shaken starts, and PBEsol relaxed its lowest 3 minima and went on from the lowest. Each functional relaxed the atoms and the lattice itself, and went on downhill wherever a vibration at Γ was unstable, alone or with a strain, whose stiffness was taken from the learned potential. So only distortions with this cell's period were tried. PBEsol then relaxed the cell again from forms in which some or all of its oppositely polarised chains of octahedra were made parallel. The other functionals relaxed PBEsol's lowest too, and each kept its own lowest. Force constants are by central differences: along all 117 directions in PBEsol, and along the soft and polar ones (18 in r²SCAN+rVV10 and 18 in the LDA) in the others, with PBEsol's between the rest. Optical permittivities and Born charges are by perturbation theory, which VASP doesn't have for meta-GGAs. So each permittivity that is labelled r²SCAN+rVV10 has that functional's structure and forces, but PBEsol's optical part and Born charges on that structure. For fields of 1 MV/cm, the atoms are relaxed at fixed strain under the field's forces on their zero-field Born charges, with the symmetry that the field leaves. Gaps are on a finer mesh through Γ. A hybrid's is for the r²SCAN+rVV10 structure, as PBEsol's gap there plus the hybrid's change from it on a coarse mesh. The dielectric-dependent hybrid is PBE0 with its share of exact exchange set to 1 over PBEsol's mean optical permittivity there.", "definitions": "Permittivities are relative and at fixed strain, for one domain with classical ions at 0 K, and have no part from moving walls, hopping defects or carriers. a, b and c are the conventional axes of the ideal perovskite structure, as this cell deforms them. Where it shears them, values along a, b and c are along the three perpendicular directions that lie nearest to them. A mean is a third of the trace. A numerical range is for every force constant being 0.1 eV/Å² stiffer or softer, and a permittivity is given as over a value where a direction that carries a dipole is too flat to resolve. The permittivity between two fields is the change in electric displacement over the change in field, each applied to the relaxed cell. An axis's soft mode is the lowest transverse vibration that gives at least a tenth of the ions' permittivity along it, or else the one that gives most. Where several give about a tenth, a slight change in the forces can change which that is. A negative frequency is an imaginary one. A polar distortion is one that allows a polarisation which the ions on their ideal sites wouldn't, and may be only a dopant's off-centring. Shifts are from the nearest ideal sites, less the anions' mean shift. Their polarisation has no part from the electrons, and includes that of the atoms that move around a dopant or vacancy, which isn't ferroelectricity. Space groups hold within 0.012 Å, and coordinations are Hoppe's effective ones. A cell's framework is the bonds of the cations on Ti's sites, up to 1.3 times each one's mean length. The cell counts as its phase while it keeps most of the ideal framework's bonds, gains few others, and keeps roughly its shape, so it may be tilted, distorted, or rebuilt around a dopant.", "known_errors": ["Against measurements, where the first method is judged by marks that were set beforehand. In these checks alone, a cell with any polar distortion counts as having a 1/ε of 0, since none of the measured crystals is ferroelectric.", "1/ε of titanates and KTaO₃ at room temperature, in r²SCAN+rVV10, PBEsol and the LDA: 5 values are off by a mean 46%, 61% and 32%, or with signs −43%, −61% and −12% (mark 20%). That misses. Scored again afterwards, with each polar cell's own permittivity: 5 values are off by a mean 36%, 42% and 32%, or with signs −33%, −41% and −12%.", "1/ε of rutile, titanates and BaZrO₃ under 50 K, in r²SCAN+rVV10, PBEsol and the LDA: 6 values are off by a mean 32%, 49% and 31%, or with signs −27%, −49% and −2.7% (mark 20%). That misses.", "1/ε between undoped oxides or their axes, in r²SCAN+rVV10, PBEsol and the LDA: 20 changes are off by 23%, 24% and 26% of their mean size (mark 50%); the sign is right in 20, 20 and 20 of 20 (mark 80%). That passes. Scored again afterwards, with each polar cell's own permittivity: 20 changes are off by 24%, 26% and 26% of their mean size; the sign is right in 20, 19 and 20 of 20.", "1/ε with doping or alloying, in rutile, perovskites and MgO, where Al in rutile has only a sign, in r²SCAN+rVV10, PBEsol and the LDA: 7 changes are off by 132%, 122% and 136% of their mean size (mark 50%); the sign is right in 8, 5 and 7 of 10 (mark 80%). That misses. Scored again afterwards, with each polar cell's own permittivity: 7 changes are off by 62%, 72% and 63% of their mean size; the sign is right in 8, 6 and 7 of 10.", "Whether a crystal, alloy or strained film is ferroelectric when cold, in r²SCAN+rVV10, PBEsol and the LDA: it's right in 17, 15 and 17 of 19 (mark 80%). That passes.", "SrTiO₃'s permittivity between ±1 MV/cm at room temperature, from a fit that is probably extrapolated, and which of two directions in rutile a field lowers more, in r²SCAN+rVV10, PBEsol and the LDA: 1 value is off by 39%, 54% and 17%, or with signs 39%, 54% and 17% (mark 30%); the sign is right in 1, 1 and 1 of 1 (mark 100%). That misses.", "Undoped oxides' soft modes at room temperature, in r²SCAN+rVV10, PBEsol and the LDA: 11 values are off by a mean 17%, 27% and 15%, or with signs −14%, −27% and −9% (mark 15%). That misses.", "Undoped oxides' lattice constants at room temperature, in r²SCAN+rVV10, PBEsol and the LDA: 12 values are off by a mean 0.2%, 0.3% and 1.2%, or with signs −0.2%, −0.3% and −1.2% (mark 0.5%). That passes.", "Undoped oxides' optical permittivity, which for the first method is PBEsol's on its structure, in r²SCAN+rVV10, PBEsol and the LDA: 7 values are off by a mean 15%, 16% and 15%, or with signs 15%, 16% and 15% (mark 10%). That misses.", "Undoped oxides' gaps, mostly optical ones, in HSE06, the dielectric-dependent hybrid, r²SCAN+rVV10, PBEsol and the LDA: 18 values are off by a mean 8%, 6%, 29%, 42% and 40%, or with signs −2.6%, 3.0%, −29%, −42% and −40% (mark 10%); 11 changes are off by 38%, 20%, 38%, 48% and 43% of their mean size (mark 50%); the sign is right in 10, 11, 10, 9 and 10 of 11 (mark 80%). That passes.", "A ferroelectric cell's permittivity is that of one frozen domain. So a dopant or strain that makes it more polar can lower it here, and yet raise it at room temperature, by bringing the Curie point nearer. No such permittivity has a check against measurements.", "A finer k-mesh moved a soft mode's force constant by up to 0.1 eV/Å² in rutile, anatase and SrTiO₃, which is about 3% of a permittivity of 100, and 30% of one of 1,000. Equivalent axes can differ by as much. Four cases were repeated whole on finer meshes, which moved their gaps by under 1%.", "In the first 63 repeats in Quantum ESPRESSO, with other potentials, PBEsol's 1/ε differed by a median 3%. Soft crystals differed more: KTaO₃'s permittivity was about 330 here and 2,500 there, and BaO's 109 and 75.", "A doped cell is one arrangement, and not an average over them. So the arrangement, and the cell's shape, can decide the sign of a change, and of a trend with the share.", "The learned potential slightly favours polar forms. Of the first 135 cells that were searched again from another seed, two ended lower, by 1 and 4 meV per formula unit. "], "doubts": ["Some of these results are doubtful; see the notes after them."], "static_permittivity_along_a_b_c": {"r²SCAN+rVV10": [30.4, 35.5, 26.1], "PBEsol": [34.0, 40.5, 28.8], "LDA": [35.9, 54.7, 32.7]}, "mean_static_permittivity": {"r²SCAN+rVV10": 30.7, "PBEsol": 34.4, "LDA": 41.1}, "principal_static_permittivities": {"r²SCAN+rVV10": [22.6, 30.6, 38.8], "PBEsol": [25.3, 34.0, 44.0], "LDA": [28.6, 36.8, 57.8]}, "optical_permittivity_along_a_b_c": {"PBEsol on the r²SCAN+rVV10 structure": [5.2, 5.42, 5.27], "PBEsol": [5.23, 5.46, 5.3], "LDA": [5.34, 5.63, 5.46]}, "along b (the most polarisable axis in PBEsol)": {"static_permittivity's_numerical_range": {"r²SCAN+rVV10": [34.9, 36.1], "PBEsol": [39.7, 41.4], "LDA": [53.2, 56.3]}, "permittivity_between_fields_of_±1_MV_per_cm": {"r²SCAN+rVV10": 37.1, "PBEsol": 44.1, "LDA": 93.8}, "polarisation_gained_in_each_field_uC_per_cm2": {"r²SCAN+rVV10": [3.58, 2.8], "PBEsol": [4.48, 3.15], "LDA": [12.55, 3.88]}, "energy_stored_in_each_field_J_per_cm3": {"r²SCAN+rVV10": [1.9, 1.36], "PBEsol": [2.49, 1.53], "LDA": [6.51, 1.81]}}, "soft_mode_along_a_b_c_per_cm": {"r²SCAN+rVV10": [149, 152, 157], "PBEsol": [139, 142, 147], "LDA": [147, 141, 155]}, "its_share_of_the_ions'_permittivity": {"r²SCAN+rVV10": [0.21, 0.16, 0.24], "PBEsol": [0.18, 0.21, 0.25], "LDA": [0.16, 0.21, 0.24]}, "the_cell's_lowest_and_highest_optical_vibration_per_cm": {"PBEsol": [85, 796]}, "gap_eV": {"r²SCAN+rVV10": 2.75, "PBEsol": 2.36, "LDA": 2.21, "HSE06": 3.93, "dielectric-dependent hybrid": 4.12}, "dielectric-dependent_hybrid's_share_of_exact_exchange": 0.189, "space_group": {"r²SCAN+rVV10": "P1, with a polar distortion", "PBEsol": "P1, with a polar distortion", "LDA": "P1, with a polar distortion"}, "a_b_c_A": {"r²SCAN+rVV10": [4.077, 4.041, 4.079], "PBEsol": [4.063, 4.024, 4.067], "LDA": [4.025, 3.981, 4.018]}, "angles_deg": {"r²SCAN+rVV10": [90.2, 90.1, 89.8], "PBEsol": [90.2, 90.1, 89.8], "LDA": [90.1, 90.0, 89.9]}, "volume_per_formula_unit_A3": {"r²SCAN+rVV10": 67.21, "PBEsol": 66.49, "LDA": 64.39}, "mean_polar_shift_of_Ti_along_a_b_c_A": {"r²SCAN+rVV10": [-0.069, -0.112, 0.146], "PBEsol": [-0.067, -0.109, 0.146], "LDA": [-0.058, -0.089, 0.127]}, "polarisation_of_the_ions'_shifts_by_formal_charges_uC_per_cm2": {"r²SCAN+rVV10": 22.0, "PBEsol": 22.4, "LDA": 19.6}, "mean_angle_at_the_anions_that_join_octahedra_deg": {"r²SCAN+rVV10": 171.2, "PBEsol": 171.1, "LDA": 172.0}, "what_explains_them_in_r²SCAN+rVV10": {"by_element": {"Ba": {"mean_bond_A": 2.868, "shortest_bond_A": 2.745, "coordination": 11.8, "largest_shift_A": 0.18, "mean_PBEsol_born_charge_along_a_b_c_e": [2.83, 2.77, 2.77]}, "Ti": {"mean_bond_A": 1.918, "shortest_bond_A": 1.819, "coordination": 4.6, "largest_shift_A": 0.25, "mean_PBEsol_born_charge_along_a_b_c_e": [5.39, 5.82, 5.5]}, "Y": {"mean_bond_A": 2.207, "shortest_bond_A": 2.192, "coordination": 6.0, "largest_shift_A": 0.05, "mean_PBEsol_born_charge_along_a_b_c_e": [4.95, 4.87, 4.98]}, "O": {"largest_shift_A": 0.23, "mean_PBEsol_born_charge_along_a_b_c_e": [-2.73, -2.9, -2.8]}, "F": {"largest_shift_A": 0.07, "mean_PBEsol_born_charge_along_a_b_c_e": [-2.48, -1.18, -1.32]}}, "framework's_bonds": {"ideal": 48, "lost": 0, "new": 0}, "valence_edge": {"over_the_mean_potential_at_the_oxygen_cores_eV": 122.09, "elements'_shares": {"O": 0.99}}, "conduction_edge": {"over_the_mean_potential_at_the_oxygen_cores_eV": 124.85, "elements'_shares": {"Ti": 0.89, "O": 0.09}}}, "changes": {"from": "perovskite BaTiO₃, stress-free", "1000 over the mean static permittivity": {"r²SCAN+rVV10": 12.1, "PBEsol": 11.1, "LDA": 13.1, "methods_agree_on_the_sign": "yes"}, "the permittivity between fields of ±1 MV/cm along the most polarisable axis": {"r²SCAN+rVV10": -16.3, "PBEsol": -22.3, "LDA": -165.2, "methods_agree_on_the_sign": "yes"}, "the gap, in eV": {"r²SCAN+rVV10": 0.0, "PBEsol": 0.04, "LDA": 0.08, "HSE06": 0.06, "dielectric-dependent hybrid": 0.24, "methods_agree_on_the_sign": "too close to tell"}}, "second_code": {"method": "PBEsol in Quantum ESPRESSO 7.5, with PseudoDojo's norm-conserving potentials at 100 Ry, on VASP's PBEsol structure and k-points. It has its own optical permittivity, Born charges and forces, with the ions free only along VASP's responses to fields. A negative inverse means that this structure is unstable there.", "1000_over_each_principal_static_permittivity": {"VASP": [22.7, 29.4, 39.6], "Quantum ESPRESSO": [23.9, 30.8, 41.2]}, "mean_optical_permittivity": {"VASP": 5.33, "Quantum ESPRESSO": 5.29}, "its_pressure_less_VASP's_GPa": 0.2}, "r²SCAN+rVV10_structure": {"cell_A": [[8.154, 0.014, -0.005], [0.014, 8.082, -0.016], [-0.005, -0.016, 8.159]], "fractional_positions": {"Ba": "0.9965 0.9970 0.0063; 0.9944 0.9963 0.5005; 0.9979 0.4954 0.0063; 0.9960 0.4967 0.5008; 0.5015 0.9925 0.0134; 0.4990 0.9942 0.4972; 0.5002 0.5008 0.0135; 0.4977 0.4996 0.4977", "Ti": "0.2371 0.2401 0.2638; 0.2702 0.2503 0.7679; 0.2340 0.7366 0.2498; 0.7406 0.2420 0.2647; 0.7336 0.2410 0.7644; 0.7425 0.7384 0.2621; 0.7503 0.7327 0.7659", "Y": "0.2494 0.7509 0.7498", "O": "0.2532 0.2523 0.9925; 0.0064 0.2528 0.2468; 0.2524 0.0115 0.2468; 0.2526 0.2527 0.4876; 0.2389 0.0247 0.7412; 0.2572 0.7555 0.0183; 0.0044 0.7505 0.2467; 0.2517 0.5034 0.2467; 0.2565 0.7556 0.4783; 0.9793 0.7559 0.7433; 0.2394 0.4788 0.7419; 0.7526 0.2535 0.9887; 0.5126 0.2533 0.2469; 0.7545 0.0090 0.2466; 0.7520 0.2535 0.4925; 0.5018 0.2523 0.7508; 0.7511 0.0172 0.7470; 0.7529 0.7494 0.9944; 0.5154 0.7504 0.2480; 0.7550 0.5031 0.2462; 0.7537 0.7501 0.4864; 0.5208 0.7572 0.7432; 0.7510 0.4995 0.7477", "F": "0.9937 0.2535 0.7475"}}, "notes_on_the_results": {"doubts": ["In the LDA a field of 1 MV/cm polarises it over 50% more than its static permittivity would, so it's probably driven into or near another form, and may not come back.", "In r²SCAN+rVV10, PBEsol and the LDA the cell is polar, so its permittivity may be a frozen ferroelectric's, and far from that at room temperature."]}, "run_times": ["a search with the learned potential PET-MAD (40 atoms): 354 s on 16 vCPUs (AMD EPYC).", "PBEsol permittivity and Born charges by perturbation theory in Quantum ESPRESSO (40 atoms): 2,923 s on 32 vCPUs (Intel Xeon).", "PBEsol forces on displaced atoms in Quantum ESPRESSO, 3 runs (40 atoms): 710 to 890 s each on 32 vCPUs (Intel Xeon)."]}